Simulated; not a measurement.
{"formula": "Ba3BiO", "space_group": "Pm-3m", "property": "relaxed structure and formation energy", "method": {"name": "r²SCAN+rVV10", "program": "our DFT code", "known_error": "On compounds with a large volume per atom in our tests, it missed measured formation enthalpies by 0.06 eV per atom and volumes by 1.7% on average. Its competing phases and elements may have used one too. Put on one zero, their energies agreed within 0.13 meV per atom in nine of ten, but about one magnetic run in fifty ended in another state."}, "notes": ["A learned potential took the relaxation's first steps, and DFT finished it. No distortion of lower symmetry was looked for, except any that an order of spins or orbitals brings, so the crystal may be unstable against one.", "The values with spin–orbit coupling rest on a further run, with no atom moved. All the others leave it out. In our tests on six compounds, our DFT code and VASP differed by 0.01 eV per atom on average in the coupling's effect on the formation energy.", "The hull is built from a list of measured and predicted phases of these elements, in the same method. Most of those were relaxed by a learned potential and then loosely by DFT, which in a few left the potential's cell as it was.", "Without spin–orbit coupling, which lowers free atoms of Tl, Pb, Bi and Po, the cohesive energy is too high.", "The states at the Fermi level are averaged over about 0.1 eV.", "The formation energy is relative to bcc Ba, rhombohedral Bi and O₂ molecules.", "Our list of phases has no other structure of this formula, so none was compared."], "structure": {"cell": {"a": 5.412}, "sites": [["Ba", "3c", 0, 0.5, 0.5], ["Bi", "1a", 0, 0, 0], ["O", "1b", 0.5, 0.5, 0.5]], "relaxed_in": "r²SCAN+rVV10", "before_relaxation": {"source": "a calculated one from the Alexandria database", "space_group": "Pm-3m", "cell": {"a": 5.516}, "sites": [["Ba", "3c", 0, 0.5, 0.5], ["Bi", "1a", 0, 0, 0], ["O", "1b", 0.5, 0.5, 0.5]]}}, "values": {"formation_energy_eV_per_atom": -1.752, "energy_above_hull_meV_per_atom": 25, "cohesive_energy_eV_per_atom": 4.17, "band_gap_eV": 0.0, "states_at_fermi_level_per_eV_per_atom": 0.53, "unenhanced_sommerfeld_coefficient_mJ_per_K2_per_mol_of_atoms": 1.26, "density_g_per_cm3": 6.67, "volume_Å3_per_atom": 31.7, "magnetic_order": "none", "formation_energy_with_spin_orbit_eV_per_atom": -1.741, "band_gap_with_spin_orbit_eV": 0.0, "states_at_fermi_level_with_spin_orbit_per_eV_per_atom": 0.54, "dimensions_of_bonding": 3, "is_polar": false, "nearest_neighbours_Å": {"Ba–O": 2.71, "Ba–Bi": 3.83}, "neighbours": {"Ba": "2 O at 2.71 Å (180° apart), 8 Ba at 3.83 Å and 4 Bi at 3.83 Å", "Bi": "12 Ba at 3.83 Å [cuboctahedron]", "O": "6 Ba at 2.71 Å [OBa₆ octahedron]"}, "lowest_mixture_of_other_formulas": [{"formula": "Ba4Bi2O", "space_group": "I4mm", "share_of_atoms": 0.7, "formation_energy_eV_per_atom": -1.729, "structure_is_from": "the Materials Project"}, {"formula": "BaO", "space_group": "Fm-3m", "share_of_atoms": 0.2, "formation_energy_eV_per_atom": -2.831, "structure_is_from": "the Materials Project"}, {"formula": "Ba", "share_of_atoms": 0.1}], "energy_above_that_mixture_meV_per_atom": 25}, "notes_on_the_results": {"notes": ["The relaxed crystal is itself among the listed phases, one from Alexandria.", "No moments survive from a start with parallel spins."]}, "run_times": {"relaxation_and_ground_state": ["The learned potential PET-MAD, first guess at the structure, which DFT may not use (5 atoms): 14 s on 4 vCPUs (Intel Xeon).", "Our DFT code, r²SCAN+rVV10 single point, 4 runs (5 atoms): from 7 s (54 k-points, spin-polarised) to 9 s (9×9×9 k-mesh) on 4 vCPUs (AMD EPYC), summing to 30 s.", "Our DFT code, r²SCAN+rVV10 relaxation (5 atoms, 256 k-points, 4 steps): 11 s on 4 vCPUs (AMD EPYC).", "Our DFT code, r²SCAN+rVV10 single point with band energies (5 atoms, 250 k-points, bands at 68 k-points): 12 s on 4 vCPUs (AMD EPYC).", "Our DFT code, r²SCAN+rVV10 single point with density of states (5 atoms, 108 k-points, 864-point k-mesh for the density of states): 8 s on 4 vCPUs (AMD EPYC).", "Our DFT code, r²SCAN+rVV10+SOC single point with density of states (5 atoms, 108 k-points, 864-point k-mesh for the density of states): 7 s on 16 vCPUs (AMD EPYC).", "Together these used 6.9 vCPU-minutes."]}}